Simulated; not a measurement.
{"formula": "La7SbBr12", "space_group": "R-3", "property": "Mössbauer parameters", "of": {"nucleus": "121Sb"}, "method": {"name": "r²SCAN+rVV10", "program": "dft", "known_error": "In our tests its isomer shifts missed 16 measured ones by 0.5 mm/s on average, and its quadrupole couplings missed 83 measured ones of various elements, three of them Sb's, by 10% in the median."}, "notes": ["The parameters are for atoms at rest. Velocities are for the γ ray of 37.13 keV. The coupling is eQVzz, for the ground level's tabulated quadrupole moment Q of −543 mb (Stone, IAEA, INDC(NDS)-0833, 2021).", "The isomer shift is against InSb, from the density at the nucleus by a straight line that is fitted to the measured shifts of 16 sites. In our tests that line put InSb itself at +0.47 mm/s, and not at zero. How well it ranks similar crystals hasn't been tested.", "Spin–orbit coupling is left out, which can move the gradients at and beside Sb. In our tests it moved some heavy elements' by next to nothing, and Bi's in Bi₂Se₃ by over half."], "caution": "Some of these results are doubtful; see the notes after them.", "values": {"sites": {"Sb": {"isomer_shift_mm_per_s": 1.21, "quadrupole_coupling_mm_per_s": -0.49, "Vzz_1e21_V_per_m2": 1.11, "asymmetry": 0, "Vzz_axis": "along c"}}}, "structure": {"cell": {"a": 15.576, "c": 10.049}, "sites": [["La", "3a", 0, 0, 0], ["La", "18f", 0.0504, 0.1752, 0.3249], ["Sb", "3b", 0, 0, 0.5], ["Br", "18f", 0.0288, 0.5938, 0.1673], ["Br", "18f", 0.0536, 0.1894, 0.8489]], "relaxed_in": "r²SCAN+rVV10", "starting_structure": "a calculated one from the Alexandria database"}, "ground_state": {"method": "r²SCAN+rVV10", "program": "dft", "energy_above_hull_meV_per_atom": 70, "magnetic_order": "none"}, "notes_on_the_results": {"notes": ["At Sb, a coarser mesh of k-points changes the quadrupole coupling by 0.03 mm/s.", "By Löwdin's projections, Sb's valence shell holds 1.41 s and 3.66 p electrons, of which the p orbital along the axis of Vzz holds 1.21 electrons, and the two across it 1.23 each on average. These counts move charge from anions to cations, so they compare only between sites with like neighbours, and to about 0.03 electron. In our tests an imbalance of under 0.2 electron followed the gradient poorly. In a few test crystals an s electron was worth about −19 mm/s of shift, and a p electron +1."]}, "run_times": {"this_property": ["r²SCAN+rVV10 single point with electric field gradients, 2 runs (20 atoms): 30 s (162 k-points) and 43 s (256 k-points) on 16 vCPUs (Intel Xeon).", "r²SCAN+rVV10 single point (20 atoms, 162 k-points): 36 s on 16 vCPUs (Intel Xeon).", "Together these used 29 vCPU-minutes."]}}